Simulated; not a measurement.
{"material": "amorphous SiO₂/largely crystalline HfO₂ with an oxide layer of 50% Ho and 50% Tl", "family": "dipole layers between amorphous silica and largely crystalline hafnia", "design": {"dopant": "Ho", "codopant": "Tl", "share": 50}, "added_cations_1e14_per_cm2": {"Ho": 3.63, "Tl": 3.63}, "method": "Learned potentials made this structure. NEP89 quenched the two films, and PET-MAD relaxed them, and then, with every mass set to 25 u, melted the middle of the stack at 5000 K, held it at 3200 K for 4.5 ps, cooled it to 1400 K in 9 ps and then to 100 K, and relaxed it. r²SCAN in our DFT code at 500 eV (PAW, Γ point, dipole correction) then relaxed it for up to 12 steps, towards 0.12 eV/Å. Atoms tagged 0 stayed where the potentials put them, and those tagged 2 moved as one body. The undoped stacks' and crystalline oxides' values were calculated beforehand in our DFT code, with the same PAW files. A threshold shift is the vacuum step of a blank, which is the same stack with a layer of HfO₂, less this stack's. The learned potential is poor for open 4f shells, so it melted Y in place of Ho, and only the DFT relaxation tells the two apart. There Ho is trivalent, with its 4f electrons held in the core, so their levels are left out of the gap.", "check_against_measurements": "This method missed its check: for six elements, differences between mean shifts were 0.32 V off, where 0.25 was allowed and predicting no change gives 0.44. That supports a large change's direction, and not its size. The other quantities are unchecked. No measured shift was compared for Ho. No measured shift was compared for Tl.", "limits": "There is no silicon channel, gate metal or fixed charge, and the layer was put at the interface by hand. The potentials have no explicit long-range electrostatics. PET-MAD's energies favour large dipoles more than r²SCAN's do, so it probably exaggerates differences between layers. The slab's free faces can set its gap. The melt's height is fixed by an assumed volume for each oxide, which the added thickness mostly repeats.", "note": "This is one small glass. Its step scatters from glass to glass by 0.6 to 1.2 V, depending on the layer, so only the mean of many is a prediction. A state's shares are as our DFT code divides it among the atoms, and another division would give other shares.", "caution": "Some of these results are doubtful; see the notes after them.", "zero_of_the_shifts": "The blank only adds HfO₂ to HfO₂, which should shift nothing, yet its vacuum step lies 0.26 ± 0.05 V from that of the stack with no layer, for an unknown cause. So the zero of these shifts is unsure by about that much, and those from the blank were mostly more negative than the measured ones.", "threshold_shift_of_all_cells_V": {"mean": -0.807, "standard_error": 0.076, "cells": 126, "mean_from_the_stack_with_no_layer": -0.536}, "r2SCAN": {"vacuum_step_hafnia_less_silica_eV": -1.135, "slab_gap_eV": 3.188, "highest_filled_state_shares": {"Si": 0.01, "O": 0.55, "Hf": 0.03, "Ho": 0.01, "Tl": 0.41}, "lowest_empty_state_shares": {"Si": 0.0, "O": 0.39, "Hf": 0.59, "Ho": 0.0, "Tl": 0.01}, "threshold_shift_V": -0.113, "largest_force_left_eV_per_angstrom": 0.086, "dopants": {"Ho": {"effective_coordination_number": 4.95, "oxygen_bond_angstrom": 2.231, "share_of_its_oxygens_on_Si": 0.78, "share_of_its_oxygens_on_Hf": 0.28}, "Tl": {"effective_coordination_number": 3.27, "oxygen_bond_angstrom": 2.626, "share_of_its_oxygens_on_Si": 0.62, "share_of_its_oxygens_on_Hf": 0.46}}, "Si_O_Si_bridges": 41, "oxygens_on_one_Si": 14, "O_O_bonds": 0}, "structure_from_the_learned_potentials": {"cell_angstrom": [10.5, 10.5, 29.0], "elements": "Si O O O O O O Si O Si O O Si O Si Si O O O O O O O Si O Si Si Si O Si O O Si O Si O O O Si Si O O O O O O Si Si O O O O O O Si Si O O O O O Si Si O O O O Si O Si O Si Hf O O Hf O O Hf Hf Hf O O Hf O O Hf O O O O O O Hf Hf O O Hf O O O O O O O O Hf O O Hf O O Hf Hf O O Hf O O O O O O Hf O Hf O O O Hf O O O Hf Hf Hf Hf O O O O O Hf Hf Ho O O O O Tl Tl Tl Tl Ho O Ho O Ho O O", "tags": "1110101010101110100110010101011000111110100101100001110011010011010000012111122211122211212122121112111211122212212212112221211112122121212122221111111111111111", "positions_angstrom": [[5.244, 6.896, 14.104], [3.226, 10.3, 10.158], [9.144, 8.107, 11.944], [4.388, 4.452, 6.081], [8.81, 5.63, 12.942], [7.135, 4.186, 6.014], [2.621, 9.291, 12.168], [8.097, 5.47, 6.389], [5.749, 4.148, 11.157], [2.338, 1.19, 5.825], [6.374, 1.726, 9.776], [5.652, 2.505, 7.458], [5.664, 6.288, 9.056], [9.568, 5.869, 10.421], [9.743, 6.481, 11.954], [0.326, 8.301, 8.45], [7.434, 0.786, 14.254], [5.387, 7.601, 8.059], [7.51, 8.94, 6.992], [7.571, 3.353, 14.66], [4.328, 7.812, 15.064], [2.685, 3.723, 7.793], [7.8, 0.941, 7.583], [2.917, 2.605, 11.382], [9.202, 10.196, 5.437], [6.77, 2.97, 10.78], [0.176, 9.542, 5.768], [4.528, 5.175, 11.484], [9.549, 5.746, 5.688], [3.885, 10.361, 11.7], [0.763, 6.552, 12.391], [5.148, 8.707, 5.797], [6.307, 1.23, 8.23], [0.181, 9.492, 7.382], [1.947, 9.412, 10.648], [9.247, 6.892, 15.938], [9.506, 8.492, 9.383], [4.457, 6.121, 10.138], [8.312, 5.317, 9.573], [5.132, 10.328, 6.053], [1.406, 2.464, 11.885], [1.743, 5.409, 5.853], [5.978, 4.854, 8.295], [4.641, 6.182, 12.759], [0.517, 6.892, 7.66], [3.308, 2.37, 9.808], [5.106, 4.773, 16.465], [0.481, 6.482, 6.086], [0.49, 7.967, 5.3], [2.345, 2.781, 5.368], [3.814, 0.568, 5.508], [7.084, 6.375, 9.877], [1.603, 8.354, 9.479], [3.318, 4.147, 11.794], [2.765, 4.144, 6.223], [6.256, 7.944, 6.728], [6.719, 7.208, 17.287], [4.712, 3.353, 15.917], [8.501, 5.274, 7.965], [3.775, 1.424, 12.184], [6.557, 0.323, 5.39], [7.849, 10.387, 6.321], [7.976, 2.209, 13.58], [0.44, 10.076, 10.939], [1.267, 0.123, 5.196], [0.796, 2.374, 9.245], [5.297, 0.058, 7.679], [2.272, 2.344, 8.538], [1.971, 1.234, 7.409], [5.749, 4.013, 6.904], [7.004, 6.656, 6.109], [9.48, 9.246, 10.81], [10.023, 2.166, 23.369], [2.868, 8.828, 17.795], [3.922, 5.698, 17.159], [0.003, 5.459, 19.706], [10.354, 9.091, 18.034], [3.625, 3.914, 23.796], [2.183, 7.413, 22.274], [4.774, 5.662, 23.362], [4.759, 7.765, 17.114], [6.694, 7.561, 13.817], [7.494, 0.308, 20.225], [10.021, 5.665, 23.378], [6.023, 5.664, 21.777], [6.065, 0.412, 23.743], [8.379, 2.22, 19.087], [1.288, 5.944, 18.353], [8.874, 7.416, 23.804], [10.082, 3.446, 19.274], [8.877, 0.422, 23.804], [9.923, 0.891, 19.6], [8.874, 3.913, 23.799], [4.772, 9.16, 23.368], [9.2, 9.544, 19.825], [0.773, 9.158, 21.792], [4.765, 4.46, 19.657], [6.551, 5.647, 19.298], [10.09, 7.61, 19.879], [0.816, 3.916, 23.742], [7.882, 9.263, 18.4], [2.388, 7.28, 20.22], [8.52, 1.91, 17.204], [3.301, 9.162, 21.98], [5.634, 5.628, 15.116], [5.322, 9.515, 17.778], [1.479, 8.742, 19.203], [8.552, 2.166, 21.98], [0.817, 0.415, 23.742], [7.438, 7.415, 22.27], [8.656, 5.739, 18.729], [3.625, 7.413, 23.795], [10.024, 9.164, 23.379], [3.171, 5.661, 19.213], [8.551, 9.167, 21.993], [3.297, 5.663, 21.979], [3.574, 0.362, 18.071], [0.78, 2.164, 21.787], [1.951, 4.129, 20.131], [6.313, 2.016, 18.456], [0.771, 5.668, 21.79], [3.304, 2.162, 21.986], [6.066, 3.92, 23.742], [5.115, 2.436, 19.894], [3.626, 0.411, 23.798], [6.116, 9.266, 19.595], [5.299, 9.756, 12.043], [3.336, 2.232, 19.015], [1.573, 1.216, 17.623], [7.439, 0.416, 22.276], [7.224, 7.512, 20.19], [8.55, 5.666, 21.989], [6.065, 7.41, 23.738], [8.745, 7.474, 17.696], [7.436, 3.916, 22.27], [1.233, 2.077, 19.394], [4.772, 2.163, 23.375], [4.755, 0.301, 19.864], [6.026, 2.17, 21.792], [4.844, 7.078, 19.138], [0.815, 7.415, 23.752], [6.026, 9.159, 21.785], [2.187, 3.913, 22.27], [2.188, 0.412, 22.271], [10.087, 1.906, 10.909], [4.385, 0.864, 16.388], [1.95, 0.096, 20.003], [8.099, 3.732, 10.13], [7.296, 3.816, 20.137], [10.227, 0.391, 16.142], [2.773, 2.072, 15.209], [1.414, 7.851, 14.352], [0.656, 4.125, 13.732], [7.198, 9.559, 12.865], [6.4, 4.648, 17.429], [7.911, 5.642, 14.85], [7.131, 2.244, 12.154], [6.439, 1.929, 16.252], [9.501, 2.244, 13.073], [8.464, 10.43, 11.131]]}, "structure_after_r2SCAN": {"cell_angstrom": [10.5, 10.5, 29.0], "elements": "Si O O O O O O Si O Si O O Si O Si Si O O O O O O O Si O Si Si Si O Si O O Si O Si O O O Si Si O O O O O O Si Si O O O O O O Si Si O O O O O Si Si O O O O Si O Si O Si Hf O O Hf O O Hf Hf Hf O O Hf O O Hf O O O O O O Hf Hf O O Hf O O O O O O O O Hf O O Hf O O Hf Hf O O Hf O O O O O O Hf O Hf O O O Hf O O O Hf Hf Hf Hf O O O O O Hf Hf Ho O O O O Tl Tl Tl Tl Ho O Ho O Ho O O", "tags": "1110101010101110100110010101011000111110100101100001110011010011010000012111122211122211212122121112111211122212212212112221211112122121212122221111111111111111", "positions_angstrom": [[5.421, 6.661, 13.913], [3.387, 10.14, 10.056], [9.303, 7.98, 11.979], [4.388, 4.452, 6.081], [9.054, 5.415, 12.864], [7.135, 4.186, 6.014], [2.831, 9.172, 12.097], [8.097, 5.47, 6.389], [5.809, 4.021, 11.142], [2.338, 1.19, 5.825], [6.431, 1.672, 9.778], [5.652, 2.505, 7.458], [5.678, 6.281, 9.043], [9.629, 5.872, 10.35], [9.918, 6.356, 11.901], [0.326, 8.301, 8.45], [7.637, 0.65, 14.1], [5.387, 7.601, 8.059], [7.51, 8.94, 6.992], [7.828, 3.201, 14.568], [4.517, 7.546, 14.895], [2.685, 3.723, 7.793], [7.8, 0.941, 7.583], [3.09, 2.397, 11.296], [9.202, 10.196, 5.437], [6.899, 2.923, 10.731], [0.176, 9.542, 5.768], [4.558, 5.019, 11.372], [9.549, 5.746, 5.688], [4.104, 10.191, 11.57], [0.957, 6.459, 12.247], [5.148, 8.707, 5.797], [6.307, 1.23, 8.23], [0.181, 9.492, 7.382], [2.097, 9.299, 10.61], [9.693, 6.5, 15.658], [9.54, 8.492, 9.41], [4.452, 6.012, 10.074], [8.337, 5.329, 9.562], [5.132, 10.328, 6.053], [1.635, 2.105, 11.87], [1.743, 5.409, 5.853], [5.978, 4.854, 8.295], [4.7, 6.03, 12.624], [0.517, 6.892, 7.66], [3.404, 2.231, 9.704], [5.318, 4.295, 16.083], [0.481, 6.482, 6.086], [0.49, 7.967, 5.3], [2.345, 2.781, 5.368], [3.814, 0.568, 5.508], [7.092, 6.376, 9.876], [1.648, 8.305, 9.425], [3.365, 3.975, 11.686], [2.765, 4.144, 6.223], [6.256, 7.944, 6.728], [7.179, 6.566, 16.983], [4.92, 2.943, 15.398], [8.501, 5.274, 7.965], [4.08, 1.272, 12.018], [6.557, 0.323, 5.39], [7.849, 10.387, 6.321], [8.237, 2.076, 13.485], [0.596, 9.955, 10.974], [1.267, 0.123, 5.196], [0.844, 2.38, 9.304], [5.297, 0.058, 7.679], [2.272, 2.344, 8.538], [1.971, 1.234, 7.409], [5.749, 4.013, 6.904], [7.004, 6.656, 6.109], [9.624, 9.145, 10.878], [10.458, 1.582, 23.029], [3.319, 8.27, 17.518], [4.191, 5.175, 16.886], [0.39, 4.854, 19.39], [10.802, 8.565, 17.746], [4.06, 3.331, 23.455], [2.617, 6.829, 21.934], [5.208, 5.079, 23.022], [5.154, 7.205, 16.844], [6.88, 7.316, 13.668], [7.927, -0.271, 19.894], [10.456, 5.081, 23.037], [6.458, 5.08, 21.437], [6.5, -0.171, 23.403], [8.79, 1.663, 18.793], [1.672, 5.31, 18.042], [9.308, 6.832, 23.464], [10.512, 2.855, 18.969], [9.311, -0.162, 23.464], [10.349, 0.328, 19.271], [9.309, 3.33, 23.459], [5.206, 8.577, 23.027], [9.633, 8.994, 19.517], [1.207, 8.574, 21.452], [5.182, 3.889, 19.329], [6.965, 5.074, 18.924], [10.481, 7.022, 19.518], [1.251, 3.333, 23.402], [8.316, 8.692, 18.09], [2.785, 6.711, 19.883], [8.906, 1.464, 16.904], [3.735, 8.578, 21.64], [5.812, 5.362, 14.889], [5.767, 8.942, 17.436], [1.916, 8.211, 18.895], [8.987, 1.582, 21.64], [1.251, -0.169, 23.402], [7.873, 6.831, 21.93], [9.071, 5.115, 18.364], [4.059, 6.829, 23.454], [10.458, 8.581, 23.039], [3.557, 5.074, 18.921], [8.986, 8.583, 21.653], [3.732, 5.08, 21.638], [4.025, -0.185, 17.718], [1.214, 1.58, 21.446], [2.382, 3.531, 19.814], [6.722, 1.465, 18.203], [1.206, 5.084, 21.45], [3.738, 1.578, 21.645], [6.5, 3.336, 23.402], [5.488, 1.87, 19.602], [4.06, -0.173, 23.458], [6.54, 8.693, 19.261], [5.512, 9.555, 11.893], [3.75, 1.667, 18.668], [1.992, 0.608, 17.296], [7.874, -0.168, 21.936], [7.658, 6.922, 19.841], [8.985, 5.082, 21.649], [6.499, 6.826, 23.398], [9.217, 6.926, 17.459], [7.871, 3.333, 21.93], [1.656, 1.497, 19.062], [5.206, 1.58, 23.034], [5.178, -0.276, 19.527], [6.46, 1.586, 21.452], [5.267, 6.513, 18.827], [1.25, 6.832, 23.412], [6.461, 8.576, 21.445], [2.622, 3.329, 21.929], [2.623, -0.172, 21.931], [10.257, 1.712, 10.982], [4.853, 0.442, 16.105], [2.383, -0.452, 19.706], [8.125, 3.754, 10.036], [7.743, 3.274, 19.804], [10.512, -0.078, 15.856], [3.051, 1.484, 14.887], [1.648, 7.604, 14.288], [0.98, 3.983, 13.71], [7.348, 9.37, 12.836], [6.619, 4.031, 17.029], [8.1, 5.431, 14.738], [7.464, 2.229, 12.044], [6.743, 1.693, 16.038], [9.789, 2.085, 13.096], [8.629, 10.329, 11.243]]}, "notes_on_the_results": {"known_limit": "Where our DFT code holds a lanthanide's 4f shell in the core, it uses pslibrary's PAW files with an added f projector. That projector was set by agreement with VASP, so a repeat in VASP isn't wholly independent. "}, "run_times": ["melt and quench of 2 cells with the learned potential PET-MAD, 64 runs (160 atoms): 2,707 to 10,926 s each on 4 vCPUs (AMD EPYC, Intel Xeon).", "r²SCAN relaxation in our DFT code, 126 runs (160 atoms): 123 to 1,698 s each on 16 vCPUs (AMD EPYC, Intel Xeon).", "HSE06 single point in our DFT code, 4 runs (160 atoms): 469 to 783 s each on 16 vCPUs (AMD EPYC, Intel Xeon)."]}